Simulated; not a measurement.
{"material": "amorphous SiO₂/largely crystalline HfO₂ with an oxide layer of 75% In and 25% Ho", "family": "dipole layers between amorphous silica and largely crystalline hafnia", "design": {"dopant": "Ho", "codopant": "In", "share": 75}, "added_cations_1e14_per_cm2": {"Ho": 1.81, "In": 5.44}, "method": "Learned potentials made this structure. NEP89 quenched the two films, and PET-MAD relaxed them, and then, with every mass set to 25 u, melted the middle of the stack at 5000 K, held it at 3200 K for 4.5 ps, cooled it to 1400 K in 9 ps and then to 100 K, and relaxed it. r²SCAN in our DFT code at 500 eV (PAW, Γ point, dipole correction) then relaxed it for up to 12 steps, towards 0.12 eV/Å. Atoms tagged 0 stayed where the potentials put them, and those tagged 2 moved as one body. The undoped stacks' and crystalline oxides' values were calculated beforehand in our DFT code, with the same PAW files. A threshold shift is the vacuum step of a blank, which is the same stack with a layer of HfO₂, less this stack's. The learned potential is poor for open 4f shells, so it melted Y in place of Ho, and only the DFT relaxation tells the two apart. There Ho is trivalent, with its 4f electrons held in the core, so their levels are left out of the gap.", "check_against_measurements": "This method missed its check: for six elements, differences between mean shifts were 0.32 V off, where 0.25 was allowed and predicting no change gives 0.44. That supports a large change's direction, and not its size. The other quantities are unchecked. No measured shift was compared for Ho. No measured shift was compared for In.", "limits": "There is no silicon channel, gate metal or fixed charge, and the layer was put at the interface by hand. The potentials have no explicit long-range electrostatics. PET-MAD's energies favour large dipoles more than r²SCAN's do, so it probably exaggerates differences between layers. The slab's free faces can set its gap. The melt's height is fixed by an assumed volume for each oxide, which the added thickness mostly repeats.", "note": "This is one small glass. Its step scatters from glass to glass by 0.6 to 1.2 V, depending on the layer, so only the mean of many is a prediction. A state's shares are as our DFT code divides it among the atoms, and another division would give other shares.", "caution": "Some of these results are doubtful; see the notes after them.", "zero_of_the_shifts": "The blank only adds HfO₂ to HfO₂, which should shift nothing, yet its vacuum step lies 0.26 ± 0.05 V from that of the stack with no layer, for an unknown cause. So the zero of these shifts is unsure by about that much, and those from the blank were mostly more negative than the measured ones. This layer's mean shift is negative from the blank and positive from the stack with no layer, so the calculation doesn't show which way it moves a threshold.", "threshold_shift_of_all_cells_V": {"mean": -0.193, "standard_error": 0.067, "cells": 126, "mean_from_the_stack_with_no_layer": 0.059}, "r2SCAN": {"vacuum_step_hafnia_less_silica_eV": -1.557, "slab_gap_eV": 3.233, "highest_filled_state_shares": {"Si": 0.0, "O": 0.96, "Hf": 0.02, "Ho": 0.01, "In": 0.01}, "lowest_empty_state_shares": {"Si": 0.06, "O": 0.57, "Hf": 0.01, "Ho": 0.02, "In": 0.33}, "threshold_shift_V": -0.226, "largest_force_left_eV_per_angstrom": 0.093, "dopants": {"Ho": {"effective_coordination_number": 5.7, "oxygen_bond_angstrom": 2.325, "share_of_its_oxygens_on_Si": 0.69, "share_of_its_oxygens_on_Hf": 0.38}, "In": {"effective_coordination_number": 4.79, "oxygen_bond_angstrom": 2.119, "share_of_its_oxygens_on_Si": 0.69, "share_of_its_oxygens_on_Hf": 0.38}}, "Si_O_Si_bridges": 36, "oxygens_on_one_Si": 24, "O_O_bonds": 0}, "structure_from_the_learned_potentials": {"cell_angstrom": [10.5, 10.5, 29.0], "elements": "Si Si Si O O Si O Si O O O O O Si O Si O Si O O O Si O O Si O O O O O Si Si Si O Si Si O Si O O O O Si O Si O O O O O Si Si O O O Si Si O O O Si O O Si O O O O O O O O O O Hf O Hf Hf Hf O O Hf O O O O O O Hf Hf O Hf Hf O O Hf Hf O O Hf Hf Hf O O O Hf O Hf O Hf Hf O O O O O Hf O O Hf O O O O O O O O O O Hf O O O O O Hf O O Hf O O O Hf O Ho O O In O In In In O O O O O O O Ho In In O", "tags": "01111111100001010101110111110010001100111110011111000000000100001001011121112222112112211221212212122121211122121112112211112121121122212122222111111111111111111111", "positions_angstrom": [[6.223, 4.49, 6.489], [5.828, 4.234, 9.508], [8.32, 2.634, 10.435], [1.915, 0.357, 11.468], [8.765, 9.019, 13.994], [2.668, 4.36, 10.192], [2.7, 5.722, 11.084], [8.153, 8.407, 15.426], [3.821, 1.158, 12.848], [4.187, 0.811, 5.839], [7.568, 8.087, 5.94], [6.368, 3.982, 8.017], [7.666, 4.291, 5.741], [7.757, 4.229, 14.645], [9.73, 7.758, 7.422], [3.082, 1.496, 11.415], [4.166, 2.169, 8.033], [5.484, 9.473, 14.875], [9.373, 4.705, 7.676], [8.491, 2.141, 11.967], [0.057, 0.527, 13.706], [10.299, 9.493, 13.461], [4.89, 8.663, 6.294], [5.363, 0.053, 16.089], [9.586, 5.791, 16.331], [7.242, 7.741, 10.951], [9.064, 7.066, 15.53], [6.96, 0.103, 10.803], [3.679, 10.112, 8.132], [10.27, 10.38, 7.149], [7.497, 0.181, 9.258], [9.988, 9.17, 8.163], [6.169, 7.696, 6.749], [6.127, 0.39, 8.314], [6.19, 7.238, 9.872], [9.623, 2.165, 16.939], [9.416, 6.224, 5.392], [9.2, 7.764, 5.887], [9.497, 3.662, 10.016], [6.421, 5.649, 9.919], [3.956, 8.85, 14.714], [4.531, 6.532, 12.8], [3.692, 6.948, 11.514], [8.571, 9.499, 8.84], [10.389, 3.931, 8.688], [4.624, 7.487, 10.286], [8.399, 1.534, 9.237], [6.702, 3.129, 10.415], [1.313, 4.59, 9.282], [7.029, 2.751, 14.559], [9.216, 4.729, 6.046], [3.746, 9.859, 6.512], [6.428, 7.874, 8.373], [5.076, 3.48, 5.884], [2.205, 9.547, 5.972], [0.645, 10.102, 5.816], [0.906, 2.618, 6.146], [0.977, 9.071, 8.783], [0.717, 1.18, 5.344], [4.2, 4.272, 9.582], [3.995, 2.358, 6.413], [5.842, 6.102, 6.451], [2.51, 2.918, 6.02], [4.596, 0.791, 8.795], [4.307, 1.058, 10.366], [0.59, 2.769, 7.766], [10.373, 3.712, 5.47], [8.12, 1.624, 16.798], [10.183, 8.895, 5.121], [4.98, 3.599, 12.504], [6.112, 10.164, 13.505], [1.649, 3.102, 13.741], [9.751, 4.693, 22.057], [6.144, 1.077, 18.252], [4.761, 4.865, 13.911], [6.638, 9.095, 18.959], [1.002, 0.558, 22.35], [6.251, 8.466, 23.447], [2.747, 3.219, 23.449], [6.251, 9.94, 22.058], [4.494, 6.103, 20.27], [9.756, 2.228, 19.871], [6.25, 1.967, 21.864], [0.905, 0.81, 20.253], [4.503, 0.811, 20.257], [4.499, 1.923, 23.822], [1.001, 1.928, 23.822], [2.192, 3.302, 17.586], [6.031, 2.421, 19.77], [9.75, 3.221, 23.45], [2.752, 9.943, 22.064], [9.872, 7.335, 19.782], [6.248, 3.218, 23.449], [7.936, 3.464, 19.999], [1.001, 7.176, 23.823], [9.754, 8.47, 23.451], [2.282, 3.625, 15.478], [2.751, 1.97, 21.864], [10.091, 1.006, 18.063], [4.5, 0.556, 22.349], [4.498, 5.804, 22.343], [7.982, 10.394, 18.256], [6.254, 7.216, 21.86], [2.338, 6.202, 17.933], [7.996, 1.923, 23.82], [0.97, 9.933, 18.518], [0.093, 2.487, 15.744], [2.733, 2.106, 19.676], [8.002, 7.173, 23.816], [1.0, 5.809, 22.346], [6.064, 7.296, 19.621], [0.997, 4.37, 23.876], [8.177, 0.851, 20.118], [1.377, 8.833, 16.992], [6.554, 8.247, 15.181], [4.499, 4.364, 23.87], [1.034, 4.691, 18.343], [0.918, 5.931, 20.131], [9.757, 1.972, 21.866], [2.751, 8.468, 23.449], [8.451, 9.415, 16.581], [9.632, 6.071, 17.995], [4.261, 3.158, 15.37], [4.289, 3.303, 19.724], [7.999, 4.365, 23.872], [9.47, 9.081, 19.0], [9.753, 9.942, 22.062], [6.598, 5.321, 14.466], [8.057, 6.302, 20.153], [6.25, 4.69, 22.057], [2.797, 7.074, 19.673], [9.685, 3.449, 18.053], [4.502, 7.171, 23.816], [2.749, 7.22, 21.862], [9.761, 7.222, 21.863], [6.542, 6.268, 18.08], [7.999, 5.805, 22.345], [1.262, 8.434, 19.83], [2.747, 4.692, 22.061], [8.0, 0.554, 22.349], [4.503, 9.613, 23.874], [7.999, 9.614, 23.875], [1.003, 9.618, 23.879], [7.769, 4.769, 18.424], [1.032, 3.34, 19.903], [2.183, 7.348, 15.758], [0.609, 5.334, 16.094], [2.718, 0.538, 18.315], [4.652, 10.153, 18.38], [4.2, 8.25, 18.912], [1.199, 9.051, 10.716], [5.94, 2.172, 16.323], [7.576, 9.21, 12.194], [9.982, 9.105, 11.891], [8.377, 4.658, 16.225], [1.097, 8.687, 14.056], [2.476, 2.925, 10.966], [2.718, 8.24, 11.845], [9.081, 4.284, 13.772], [6.345, 3.538, 17.929], [6.134, 1.846, 12.493], [2.782, 9.881, 13.322], [10.183, 2.546, 13.532], [3.039, 5.437, 14.966]]}, "structure_after_r2SCAN": {"cell_angstrom": [10.5, 10.5, 29.0], "elements": "Si Si Si O O Si O Si O O O O O Si O Si O Si O O O Si O O Si O O O O O Si Si Si O Si Si O Si O O O O Si O Si O O O O O Si Si O O O Si Si O O O Si O O Si O O O O O O O O O O Hf O Hf Hf Hf O O Hf O O O O O O Hf Hf O Hf Hf O O Hf Hf O O Hf Hf Hf O O O Hf O Hf O Hf Hf O O O O O Hf O O Hf O O O O O O O O O O Hf O O O O O Hf O O Hf O O O Hf O Ho O O In O In In In O O O O O O O Ho In In O", "tags": "01111111100001010101110111110010001100111110011111000000000100001001011121112222112112211221212212122121211122121112112211112121121122212122222111111111111111111111", "positions_angstrom": [[6.223, 4.49, 6.489], [5.814, 4.269, 9.498], [8.297, 2.658, 10.412], [1.904, 0.44, 11.428], [8.74, 9.286, 13.971], [2.661, 4.423, 10.156], [2.681, 5.788, 11.041], [8.152, 8.664, 15.397], [3.805, 1.265, 12.822], [4.187, 0.811, 5.839], [7.568, 8.087, 5.94], [6.368, 3.982, 8.017], [7.666, 4.291, 5.741], [7.73, 4.45, 14.538], [9.73, 7.758, 7.422], [3.078, 1.567, 11.38], [4.166, 2.169, 8.033], [5.465, 9.644, 14.842], [9.373, 4.705, 7.676], [8.463, 2.212, 11.959], [0.059, 0.742, 13.689], [10.285, 9.713, 13.437], [4.89, 8.663, 6.294], [5.322, 0.27, 16.01], [9.559, 6.037, 16.237], [7.183, 7.798, 10.977], [9.059, 7.319, 15.445], [6.962, 0.175, 10.78], [3.679, 10.112, 8.132], [10.27, 10.38, 7.149], [7.503, 0.201, 9.239], [9.988, 9.17, 8.163], [6.169, 7.696, 6.749], [6.127, 0.39, 8.314], [6.172, 7.265, 9.873], [9.58, 2.451, 16.85], [9.416, 6.224, 5.392], [9.2, 7.764, 5.887], [9.502, 3.666, 10.017], [6.414, 5.675, 9.93], [3.955, 8.97, 14.707], [4.509, 6.646, 12.744], [3.66, 7.027, 11.459], [8.571, 9.499, 8.84], [10.389, 3.931, 8.688], [4.593, 7.524, 10.222], [8.396, 1.563, 9.209], [6.678, 3.15, 10.401], [1.301, 4.623, 9.251], [6.995, 2.97, 14.467], [9.216, 4.729, 6.046], [3.746, 9.859, 6.512], [6.428, 7.874, 8.373], [5.076, 3.48, 5.884], [2.205, 9.547, 5.972], [0.645, 10.102, 5.816], [0.906, 2.618, 6.146], [0.977, 9.071, 8.783], [0.717, 1.18, 5.344], [4.186, 4.332, 9.533], [3.995, 2.358, 6.413], [5.842, 6.102, 6.451], [2.51, 2.918, 6.02], [4.596, 0.791, 8.795], [4.306, 1.093, 10.356], [0.59, 2.769, 7.766], [10.373, 3.712, 5.47], [8.081, 1.899, 16.71], [10.183, 8.895, 5.121], [4.963, 3.715, 12.457], [6.075, 10.287, 13.449], [1.604, 3.376, 13.653], [9.695, 5.041, 21.952], [6.091, 1.37, 18.153], [4.737, 4.996, 13.854], [6.581, 9.394, 18.849], [0.946, 0.906, 22.245], [6.195, 8.814, 23.342], [2.691, 3.568, 23.344], [6.195, 10.288, 21.953], [4.439, 6.438, 20.168], [9.716, 2.541, 19.774], [6.194, 2.316, 21.759], [0.861, 1.135, 20.147], [4.445, 1.132, 20.138], [4.443, 2.271, 23.717], [0.945, 2.276, 23.717], [2.138, 3.575, 17.538], [5.978, 2.729, 19.662], [9.694, 3.57, 23.344], [2.696, 10.291, 21.958], [9.82, 7.649, 19.684], [6.192, 3.566, 23.344], [7.886, 3.792, 19.896], [0.945, 7.524, 23.718], [9.698, 8.819, 23.346], [2.226, 3.85, 15.407], [2.695, 2.318, 21.759], [10.058, 1.305, 17.97], [4.444, 0.904, 22.244], [4.442, 6.152, 22.237], [7.934, 10.686, 18.177], [6.198, 7.564, 21.755], [2.312, 6.481, 17.83], [7.94, 2.271, 23.715], [0.925, 10.225, 18.414], [0.06, 2.758, 15.659], [2.675, 2.43, 19.557], [7.946, 7.521, 23.711], [0.944, 6.157, 22.241], [6.02, 7.598, 19.516], [0.941, 4.718, 23.771], [8.117, 1.178, 20.014], [1.38, 9.064, 16.948], [6.558, 8.461, 15.203], [4.443, 4.712, 23.765], [0.988, 4.992, 18.263], [0.87, 6.257, 20.023], [9.701, 2.32, 21.76], [2.695, 8.816, 23.344], [8.481, 9.672, 16.542], [9.586, 6.351, 17.891], [4.205, 3.34, 15.306], [4.242, 3.617, 19.634], [7.943, 4.714, 23.766], [9.427, 9.408, 18.953], [9.697, 10.291, 21.957], [6.564, 5.532, 14.381], [7.997, 6.634, 20.044], [6.194, 5.038, 21.952], [2.748, 7.398, 19.564], [9.644, 3.739, 17.952], [4.446, 7.519, 23.711], [2.693, 7.568, 21.757], [9.705, 7.57, 21.758], [6.473, 6.559, 17.975], [7.943, 6.153, 22.24], [1.216, 8.752, 19.74], [2.692, 5.04, 21.956], [7.944, 0.902, 22.244], [4.447, 9.961, 23.769], [7.943, 9.963, 23.77], [0.947, 9.966, 23.774], [7.71, 5.068, 18.313], [0.972, 3.671, 19.832], [2.187, 7.544, 15.711], [0.584, 5.58, 16.018], [2.66, 0.843, 18.205], [4.588, 10.46, 18.252], [4.15, 8.557, 18.795], [1.162, 9.138, 10.715], [5.912, 2.418, 16.233], [7.577, 9.306, 12.16], [9.949, 9.291, 11.88], [8.353, 4.909, 16.114], [1.071, 8.879, 14.026], [2.479, 2.991, 10.927], [2.704, 8.324, 11.815], [9.048, 4.485, 13.658], [6.298, 3.829, 17.817], [6.117, 1.97, 12.485], [2.8, 9.958, 13.272], [10.16, 2.744, 13.432], [3.022, 5.636, 14.915]]}, "notes_on_the_results": {"known_limit": "Where our DFT code holds a lanthanide's 4f shell in the core, it uses pslibrary's PAW files with an added f projector. That projector was set by agreement with VASP, so a repeat in VASP isn't wholly independent. "}, "run_times": ["melt and quench of 2 cells with the learned potential PET-MAD, 64 runs (164 atoms): 1,989 to 6,169 s each on 4 vCPUs (AMD EPYC, Intel Xeon).", "r²SCAN relaxation in our DFT code, 128 runs (164 atoms): 141 to 1,187 s each on 16 vCPUs (AMD EPYC, Intel Xeon).", "HSE06 single point in our DFT code, 4 runs (164 atoms): 423 to 1,317 s each on 16 vCPUs (AMD EPYC, Intel Xeon)."]}